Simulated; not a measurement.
{"formula": "HfZrO4", "space_group": "P2_1", "property": "point defect", "of": {"defect": "Hf on Zr's site"}, "method": {"name": "r²SCAN supercell at one k-point, searched from several starting structures in PBEsol, relaxed in VASP, given its energies by single points in our DFT code, corrected for its size, and set against HSE06's band edges, with VASP's changes of energy in a larger supercell of 192 atoms", "program": "VASP 6.6.1 for the supercells' structures, with our DFT code for their energies, our DFT code for the band edges and the permittivity, and pydefect 0.10.1 for the correction", "known_error": "This sort of defect wasn't checked systematically, but donors' levels deeper than 0.1 eV were 0.4 eV from measured ones on average, and anion vacancies' 0.6 eV; formation energies were 0.5 eV off for Schottky and Frenkel pairs, nearly all in halides, and a like calculation of neutral oxygen vacancies was 0.8 eV off; those tests had no larger supercell. All those tests but the oxygen vacancies' had VASP's energies for the supercells, and not our DFT code's. The cells weren't relaxed again in our DFT code, which would usually change the energies only slightly."}, "notes": ["Charges from +2 to −2 were calculated, in a supercell of 96 atoms whose images lie 10.5 Å apart. There, at one mean-value k-point, away from Γ, VASP relaxed 41 defect structures with PBEsol, and then, with r²SCAN, the best at each charge that the defect held. A relaxation stops, often at its first step in the second functional, once it is predicted to gain under 4 meV more in the first or 8 meV in the second, and that gain is counted. One that runs out of steps may have up to 50 meV left. The size correction (after Kumagai and Oba) uses a static permittivity of 20 to 26 by axis.", "Where Hf has a partly filled d or f shell, its levels are less sure, since r²SCAN misplaces such a shell.", "O₂ is taken as no richer than at 1000 K and 1 bar, and all else is at 0 K.", "The remaining notes are on the crystal's structure and ground state.", "The gap in r²SCAN is typically 20 to 30% too narrow, by our tests."], "caution": "Some of these results are doubtful; see the notes after them.", "structure": {"cell": {"a": 5.051, "b": 5.078, "c": 5.267, "beta": 90.03}, "sites": [["Hf", "2a", 0.2324, 0, 0.032], ["Zr", "2a", 0.2341, 0.5011, 0.4687], ["O", "2a", 0.0367, 0.2498, 0.7327], ["O", "2a", 0.0386, 0.7501, 0.7709], ["O", "2a", 0.428, 0.1387, 0.3662], ["O", "2a", 0.4338, 0.6433, 0.133]], "relaxed_in": "r²SCAN", "starting_structure": "an ordered model of a disordered alloy, made by putting other elements into a structure from the Materials Project or the Crystallography Open Database and relaxing it with the learned potential PET-OMat"}, "values": {"host_band_gap_eV": 5.71, "stable_charges": [0], "further_charges_may_be_stable": true, "transition_levels": [], "formation_energy_with_fermi_level_at_valence_band_top_eV": {"0": 0.01}, "formation_energy_with_fermi_level_in_mid_gap_eV": 0.01, "growth_for_these_energies": {"favours_the_defect": "most", "chemical_potentials_from_elements_at_0_K_eV": {"Hf": -9.21, "Zr": -9.03}, "in_equilibrium_with": ["the phases into which the crystal would decompose, in its place", "solid HfO₂ from the Materials Project"]}}, "ground_state": {"method": "r²SCAN", "program": "our DFT code", "energy_above_hull_meV_per_atom": 19, "magnetic_order": "none"}, "notes_on_the_results": {"notes": ["Aligned by the mean electrostatic potential, HSE06's valence-band top lies 0.72 eV below r²SCAN's, and its conduction-band bottom 0.42 eV above r²SCAN's, whose gap is 4.57 eV with the supercell's settings. These values leave out spin–orbit coupling, which narrows the ground state's gap by 0.03 eV. Unless it is said below, a deep level stays put while those edges move, so its depth changes by that edge's shift.", "The formation energies and levels are from single points in our DFT code with r²SCAN, at the same k-point, on the structures that VASP relaxed: the perfect cell's and the defect's at charges of +2 and 0, and also as the trapped hole distorts it. The elements' energies are our DFT code's too, as the chemical potentials are. The structures, the spins, the orbitals that decide which states count, the changes in the larger supercell and the relaxation that follows a capture are VASP's. So are r²SCAN's own gap and band edges above, and the energy by which the perfect crystal traps a carrier, which therefore compares only roughly with the energies here.", "With r²SCAN, VASP also relaxed the states that are stable or nearly so in a larger supercell, of 192 atoms whose images lie 14.3 Å apart, and corrected them likewise. That changed their energies by 0.00 eV at +2, +0.02 eV at +1 with the hole trapped and 0.00 eV at 0. The results include those changes, while the structures, the relaxation that follows a capture and any other state's energy are the first cell's. Counting from the valence-band top, the first cell alone gave (+2/+1) unsettled at 0.44 eV; (+1/0) at 0.61 eV. Not all of that is settled.", "The charges' crossing (+2/0) lies 0.52 eV above the valence-band top.", "At a charge of 0, it has 7 O at 2.03 to 2.25 Å, where Zr had 7 O at 2.04 to 2.26 Å. At a charge of +2, it has 7 O at 2.00 to 2.28 Å, where Zr had 7 O at 2.04 to 2.26 Å, and lies 0.3 Å off the site, and one O atom has moved 0.9 Å off its site. At a charge of +1 the defect has the localised hole. 68% of its orbital is on one O, with 9% on another O nearby. The first O's 3 bonds to Hf, of 2.03 to 2.15 Å, lengthen by 0.12 Å.", "These energies put the crystal 19 meV per atom above its competing phases of other formulas, which is within the functional's error, so it is taken as level with them, which narrows the chemical potentials' range or fixes them.", "The following capture's numbers are only for information, and aren't settled, since the energy of one of its two charges isn't. At a charge of +1 the defect can capture an electron from the conduction-band bottom, which frees 5.11 eV. The atoms then move, by 3.0 amu^½ Å in mass-weighted distance, and give 1.10 eV to phonons, so the emission peaks at 4.02 eV. Of that relaxation, 0.30 eV is the correction for the cell's size, mostly for the ions' polarisation beyond it. The motion and its forces are only those within the cell. By the forces that set off that motion, the phonons' mean energy is 50 meV, and so the Huang–Rhys factor is 22. That makes the band 0.55 eV wide at half its height in the cold, and 0.64 eV at 300 K. The two states' parabolas cross 3.7 eV up, which is the classical barrier to capture without light. Any error in HSE06's gap passes into these energies.", "A hole traps itself beside it by 0.61 eV, and in the perfect crystal by 0.58 eV, both by VASP, so the defect hardly binds it, and the energy and levels at a charge of +1 aren't counted. Whether a charge more positive than 0 is stable isn't known, since that turns on an energy that this method can't give.", "These numbers aren't settled, and are only for information. With the Fermi level at the valence-band top, the formation energy came out at −1.03 eV at a charge of +2 and −0.58 eV at +1. A localised carrier's energy is from an orbital of the distorted cell without it, and moves with its band edge from r²SCAN to HSE06. Counted from the valence-band top, the runs put the level (+2/+1) at 0.46 eV and the level (+1/0) at 0.59 eV.", "An electron that might trap itself beside it wasn't sought. This Hf has no valence electron left to give once the defect's charge is 0, so at +2 the further holes are on the host's atoms, some of which may have formed a new bond. Only the nearest neighbours are listed, so longer bonds may be left out. HSE06 often makes so wide a gap too narrow, by a few tenths of an eV or, in the widest, by over 2 eV, so levels may lie further from one edge or both than is given, and one just inside the true gap may be missed. The edges' error also passes into the formation energies of charged states, and of those with a shallow or localised carrier."]}, "run_times": {"this_property": ["Our DFT code, r²SCAN single point, 5 runs: from 17 s (12 atoms, 90 k-points) to 54 s (96 atoms, 1 k-point) on 4 vCPUs (Intel Xeon), summing to 3.2 min.", "Our DFT code, HSE06 single point with band energies (12 atoms, 36 k-points, bands at 9 k-points): 2.0 min on 16 vCPUs (AMD EPYC).", "Our DFT code, r²SCAN single point with band energies, 2 runs (12 atoms, 128 k-points): 21 s (bands at 4 k-points) and 26 s (bands at 18 k-points) on 4 vCPUs (Intel Xeon).", "Our DFT code, r²SCAN DFPT Γ-point phonons, permittivity and Born charges with their ground state (12 atoms, 90 k-points, 90-point k-mesh for the density and further k-points of its own for the field's response): 1.8 min on 4 vCPUs (Intel Xeon 6975P-C).", "pydefect, finite-size charge corrections, 48 runs: 2 to 5 s each on 4 vCPUs (AMD EPYC), summing to 1.9 min.", "Its runs, timed or not, include those on the perfect crystal, and any on an element, but not those behind its hull of competing phases."]}}